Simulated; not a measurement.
{"formula": "La2FeRuSi2", "space_group": "P-4m2", "property": "magnetocrystalline anisotropy and orbital moments", "method": {"name": "r²SCAN with spin–orbit coupling, in the projected form, by second variation, summed by tetrahedra", "program": "dft", "known_error": "On 20 ferromagnetic metals in our tests, given their measured structures and orders, it had the measured easy direction for 16 and the anisotropy constant within a factor of two for 10, but another order can reverse its sign. r²SCAN has no unique form for spins that can tilt. On 60 random magnets with small cells, in the DFT code but with smearing, older PAW data and coarser k-meshes, the spin–orbit part in its multicollinear form, which we trust less, differed from the projected form's by a median of 21%, and had the other sign for 6. In the projected form, second variation came within 10% of self-consistent runs for 56 of the 58 of those that had both."}, "notes": ["In the calculated order, spins are opposed in all of the Fe–Fe pairs at 4.19 Å and in none at 5.93 Å. The real crystal's pattern can be another.", "The anisotropy is for 0 K, and includes the dipolar energy. We haven't tested the orbital moments against measurements.", "The remaining notes are on the crystal's structure and ground state.", "r²SCAN puts the magnetic metals Cr, Fe and Co too low in energy beside many of their compounds, so one that has been made can seem unstable, most of all where that element is among its competing phases.", "r²SCAN can give a metal moments that are too large, or that the real one lacks, and can choose the wrong order."], "structure": {"cell": {"a": 4.19, "c": 7.124}, "sites": [["La", "2g", 0, 0.5, 0.3116], ["Fe", "1a", 0, 0, 0], ["Ru", "1b", 0.5, 0.5, 0], ["Si", "2g", 0, 0.5, 0.8377]], "relaxed_in": "r²SCAN", "starting_structure": "a calculated one from the Open Quantum Materials Database"}, "values": {"anisotropy_constant_MJ_per_m3": -0.3, "anisotropy_energy_meV_per_magnetic_atom": -0.23, "easy_plane_at_right_angles_to": "c", "direction_is_clear_of_the_k_point_error": true, "orbital_moments_μB": {"spins along c": {"Fe": 0.022}, "spins along a": {"Fe": 0.049}}}, "ground_state": {"method": "r²SCAN", "program": "dft", "energy_above_hull_meV_per_atom": 75, "magnetic_order": "antiferromagnetic"}, "notes_on_the_results": {"notes": ["Spin–orbit coupling is added to the collinear state by second variation. In r²SCAN the spin moments within atomic spheres are Fe ±1.19 μB.", "The spins lie in the plane at right angles to c. Along c they cost 0.234 meV per magnetic atom more, so K = −0.300 MJ/m³, to within about 0.025 from the k-points and how they are summed.", "In meV per magnetic atom, the energy along a less that along c is made of −0.198 from spin–orbit coupling in second variation with smearing, −0.036 from removing the smearing and +0.000 from the dipolar fields between the atoms (without a sample's shape). Half the change in each element's spin–orbit energy is La −0.077, Fe −0.059, Ru −0.058, Si +0.008. That splits what two elements cause together equally between them, and would add up to the first part if second order were exact.", "Orbital moments are means over a site's atoms, projected on orthogonalised (Löwdin) atomic orbitals, in second variation, and positive where parallel to the atom's spin.", "The dipolar part is summed over the spin density of the run without spin–orbit coupling. It leaves out each atom's field on itself, taking an atom to be all the points that lie nearest to it. With touching spheres as the atoms, it would be −0.002 meV per magnetic atom, in place of +0.000.", "In its projected form, r²SCAN sees the spin density only along the direction that is being tested, so a tilt of the spins away from that direction has no exchange field.", "The finest k-mesh has 1,176 points. The directions' energies are summed on it by tetrahedra, which have no smearing but converge more slowly with the k-mesh. The density, the spin and orbital moments and the elements' shares have a Gaussian smearing of 0.1 eV. The PAW data and the cutoff, of 561 eV, are the defaults of the DFT code."]}, "run_times": {"this_property": ["r²SCAN single point (12 atoms, 147 k-points, spin-polarised): 1.9 min on 4 vCPUs (Intel Xeon).", "NumPy and SciPy, dipolar sum over the spin density: 24 s on 4 vCPUs (Intel Xeon).", "r²SCAN single point with force-theorem magnetic anisotropy, continued from the converged state (12 atoms, 147 k-points, 1,176-point k-mesh for the non-self-consistent bands, spin-polarised): 11 min on 4 vCPUs (Intel Xeon).", "Together these used 54 vCPU-minutes."]}}